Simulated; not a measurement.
{"defect": "a vacancy of Ga", "place": "6.4 Å into the Al₀.₂₅Ga₀.₇₅As from interface 1, the (001) interface of GaAs under Al₀.₂₅Ga₀.₇₅As", "stack": "Al₀.₂₅Ga₀.₇₅As on GaAs(001)", "series": ["the Ga vacancy in a stack of Al₀.₂₅Ga₀.₇₅As on GaAs(001), by its depth at interface 1, the (001) interface of GaAs under Al₀.₂₅Ga₀.₇₅As"], "model": "The clean cell has 192 atoms and is 11.3 × 11.3 Å in the plane. It repeats 18 Å of GaAs and 16 Å of Al₀.₂₅Ga₀.₇₅As, with no vacuum. The cell is a coherent (001) superlattice of 18 Å of GaAs and 16 Å of Al₀.₂₅Ga₀.₇₅As, with GaAs's r²SCAN lattice constant in the plane (a = 5.668 Å). An alloy is ordered, so that each site's four neighbours have their sublattice's mean composition, and its band edges differ somewhat from a random one's. The alloy's cation planes are in turn pure Ga and half Al, so its nearest Al lies 3.5 Å from interface 1 and 0.7 Å from interface 2. It was built from the ideal lattices, and r²SCAN relaxed its atoms and its period.", "method": "Plane-wave PAW DFT in our DFT code, with waves that fade out about a cutoff of 510 eV and end at 561, the one k-point (¼, ¼, ¼) and 0.01 eV of Gaussian smearing. The meta-GGA r²SCAN and the screened hybrid HSE06 each relaxed all the atoms, at a fixed lattice. The learned potential PET-MAD, which knows no charge, relaxed 70 starts near this site and proposed 32 forms. Rough neutral single points, and then the relaxed states' orbitals, suggested which charges could be stable with the Fermi level between about -0.2 and 1.5 eV on HSE06's scale below. No charge past ±4 was tried, nor past ±2 in a cell that differs from the clean one only by an O atom or an added H. r²SCAN relaxed the likeliest forms, and some that were built by rule, with the charge +3, +2, +1, 0, −1, −2 or −3. In each charge that it held, it also relaxed any new form among the lowest two that another learned potential found from those forms and 32 or more distortions. That search had two rounds, whose starts and forms are counted together, repeats included. The second had more and other distortions, and handed up to twice as many forms to r²SCAN. HSE06 relaxed the lowest of them and further starts, with the charge +1, 0, −1, −2 or −3. Each charge's lowest state was then solved again, in every functional, with a free spin and a search for lower electronic states. A charge counts only if it stays at the defect. Its periodic images are removed by this study's own solution of Komsa and Pasquarello's model, with a Gaussian charge and a fitted dipole between layers of calculated permittivity, lined up at the far atoms. As a check, HSE06 relaxed each state again in a cell of twice the area, without that search. A layer's band edges are calculated apart, in the same functional on a k-mesh, and lined up by the potential at its inner atoms. They are the bulk material's, and lack a thin layer's confinement, though a monolayer's are those of the lone sheet. A crystal's have r²SCAN's shift from spin–orbit coupling, which nothing else has, and a glass's lie in the tails of its bands. No energy has vibrations or temperature.", "known_errors": "Against 10 measured levels of dangling bonds at Si and SiC under SiO₂, HSE06 was 0.58 eV off on average (28% of the gap). That failed our check, as it did no better between like cases than predicting no change. On Si its +1/0 levels were on average 0.31 eV too low (28%), and its 0/−1 levels 0.13 eV too high (12%). On SiC those of a C adatom over a second-layer C, which may not be the measured centre, were 2.01 eV too high (62%). Against 46 measured levels of main-group defects in bulk crystals, placed in the middle of such stacks' channels, HSE06 gave a value for 43, and was 0.13 eV off on average (7% of the gap). That missed our marks, but beat predicting no change between like cases. Against 24 measured levels of transition metals placed likewise, HSE06 was 0.18 eV off on average (13% of the gap). That passed our check. Against 7 measured valence offsets of heterojunctions, HSE06 was 0.12 eV off on average (23% of their size). That missed our marks, but beat predicting no change between like cases. HSE06's isotropic hyperfine couplings were a median of 22% from 9 measured ones. That missed our marks, but beat predicting no change between like cases. A 4×4 k-mesh moved r²SCAN's formation energies of seven defects by up to 0.03 eV (about 1%) in a stack on Si that is 12 Å wide, and a Si vacancy's by 0.18 eV (about 5%) in one of 11 Å. The search for forms had one round unless the method says two, and it can miss a lower one, above all in a glass. After one round, a harder search put some charge over 0.1 eV lower in r²SCAN in 18 of 70 random defects, by 0.55 eV on average (19% of those formation energies) and up to 1.3. After two, a third round did so in 8 of 50 others, by 0.47 eV on average (23% of those formation energies) and up to 1.0. A state with fewer than two unpaired electrons had our DFT code's light search for lower electronic states, and its standard one lowered none of 180 such states. In 139 defects, VASP's r²SCAN levels on the same structures differed by 0.02 eV on average (0.8% of the first layer's HSE06 gap).", "notes": ["In HSE06's charge +1 a neighbouring As has moved into the vacant site and left its own, which makes another defect. So a level between such a charge and another joins two different defects.", "A cell of twice the area moves HSE06's energy of charge +1 by +0.17 eV, so the values aren't converged to better than that."], "conventions": "Edges, levels and orbitals count from each functional's own valence edge of GaAs, where that layer comes nearest to the defect. A formation energy has the Fermi level there, and exchanges atoms with α-Ga. A solid element has its r²SCAN structure, a dense k-mesh, and no spin unless it's Cr, Mn, Fe, Co or Ni. A hybrid's energy for a metal is a doubtful zero, as the program often warned there of an unstable state, and its search lowered Co and Ni by 0.1 to 0.3 eV an atom. Atoms keep their numbers in the clean stack. The near atoms' places count from the defect's centre, with z across the layers. Each is at its periodic image nearest that, so a bond may cross the cell's edge. An IAO charge is an atom's charge in our DFT code's intrinsic atomic orbitals. A distortion includes any shift of whole layers against each other, which so small a cell can exaggerate.", "the_site_in_the_clean_stack_in_HSE06": {"atoms": [{"atom": "Ga137", "bonds_angstrom": ["As 2.456", "As 2.456", "As 2.456", "As 2.456"], "bond_angles_degrees": [109.4, 109.4, 109.4, 109.4, 109.6, 109.7], "iao_charge": 0.09}], "distances_between_its_neighbours_angstrom": [4.01, 4.01, 4.01, 4.01, 4.01, 4.02]}, "band_edges_eV": {"HSE06": {"GaAs": {"valence": 0.0, "conduction": 1.25}, "Al₀.₂₅Ga₀.₇₅As": {"valence": -0.14, "conduction": 1.44}}, "HISS": {"GaAs": {"valence": 0.0, "conduction": 1.62}, "Al₀.₂₅Ga₀.₇₅As": {"valence": -0.15, "conduction": 1.8}}, "TASK": {"GaAs": {"valence": 0.0, "conduction": 1.56}, "Al₀.₂₅Ga₀.₇₅As": {"valence": -0.16, "conduction": 1.76}}, "r²SCAN": {"GaAs": {"valence": 0.0, "conduction": 0.85}, "Al₀.₂₅Ga₀.₇₅As": {"valence": -0.13, "conduction": 1.06}}, "G₀W₀ from HSE06, in the bulk crystal, on HSE06's scale, with no like correction to the defect's levels": {"known_error": "G₀W₀'s edges aren't shown to be better than the hybrids'. It has no vertex terms or vibrations, its gap of Si is 1.41 eV, or 26% over the 1.12 measured at room temperature, and a start from r²SCAN made seven crystals' gaps 6 to 15% narrower.", "GaAs": {"valence": -0.58, "conduction": 0.91}, "Al₀.₂₅Ga₀.₇₅As": {"valence": -0.73, "conduction": 1.12}}}, "lowest held charges as the Fermi level rises through the gap of GaAs": {"HSE06": ["+1", "−2", "−3"], "HISS": ["+1", "−1", "−2", "−3"], "TASK": ["+1", "−1", "−2", "−3"], "r²SCAN": ["+1", "−1", "−2", "−3"]}, "charge_transition_levels": [{"charges": "+1/0", "eV": {"HSE06": 0.78, "HISS": 0.76, "TASK": 0.18, "r²SCAN": 0.26}, "against GaAs": {"in the gap": ["HSE06", "HISS", "TASK", "r²SCAN"]}, "in_HSE06": {"both_charges_can_be_the_lowest": false, "mass_weighted_distortion_angstrom_root_u": 21.7, "note": "The two charges differ in their bonds, so the distortion and any relaxation energy include that rebonding, which may have a barrier.", "from the edges of GaAs, eV": {"over_valence": 0.78, "under_conduction": 0.47}, "from the edges of Al₀.₂₅Ga₀.₇₅As, eV": {"over_valence": 0.91, "under_conduction": 0.66}, "at the fixed atoms of charge +1": {"vertical_level_eV": 1.22, "relaxation_energy_eV": 0.45}, "eV in a cell of twice the area": 0.61}}, {"charges": "+1/−1", "eV": {"HSE06": 0.4, "HISS": 0.5, "TASK": 0.08, "r²SCAN": 0.06}, "against GaAs": {"in the gap": ["HSE06", "HISS", "TASK", "r²SCAN"]}}, {"charges": "+1/−2", "eV": {"HSE06": 0.4, "HISS": 0.53, "TASK": 0.17, "r²SCAN": 0.11}, "against GaAs": {"in the gap": ["HSE06", "HISS", "TASK", "r²SCAN"]}, "in_HSE06": {"both_charges_can_be_the_lowest": true, "mass_weighted_distortion_angstrom_root_u": 20.4, "note": "The two charges differ in their bonds, so the distortion and any relaxation energy include that rebonding, which may have a barrier.", "from the edges of GaAs, eV": {"over_valence": 0.4, "under_conduction": 0.85}, "from the edges of Al₀.₂₅Ga₀.₇₅As, eV": {"over_valence": 0.53, "under_conduction": 1.04}, "eV in a cell of twice the area": 0.37}}, {"charges": "0/−1", "eV": {"HSE06": 0.02, "HISS": 0.23, "TASK": -0.03, "r²SCAN": -0.15}, "against GaAs": {"in the gap": ["HSE06", "HISS"], "under the valence edge": ["TASK", "r²SCAN"]}, "in_HSE06": {"both_charges_can_be_the_lowest": false, "mass_weighted_distortion_angstrom_root_u": 4.0, "from the edges of GaAs, eV": {"over_valence": 0.02, "under_conduction": 1.23}, "from the edges of Al₀.₂₅Ga₀.₇₅As, eV": {"over_valence": 0.16, "under_conduction": 1.42}, "at the fixed atoms of charge 0": {"vertical_level_eV": 0.28, "relaxation_energy_eV": 0.26}, "eV in a cell of twice the area": 0.13}}, {"charges": "−1/−2", "eV": {"HSE06": 0.39, "HISS": 0.6, "TASK": 0.35, "r²SCAN": 0.21}, "against GaAs": {"in the gap": ["HSE06", "HISS", "TASK", "r²SCAN"]}, "in_HSE06": {"both_charges_can_be_the_lowest": false, "mass_weighted_distortion_angstrom_root_u": 3.1, "from the edges of GaAs, eV": {"over_valence": 0.39, "under_conduction": 0.85}, "from the edges of Al₀.₂₅Ga₀.₇₅As, eV": {"over_valence": 0.53, "under_conduction": 1.04}, "at the fixed atoms of charge −1": {"vertical_level_eV": 0.55, "relaxation_energy_eV": 0.15}, "at the fixed atoms of charge −2": {"vertical_level_eV": 0.23, "relaxation_energy_eV": 0.16}, "eV in a cell of twice the area": 0.38}}, {"charges": "−2/−3", "eV": {"HSE06": 0.74, "HISS": 0.97, "TASK": 0.74, "r²SCAN": 0.57}, "against GaAs": {"in the gap": ["HSE06", "HISS", "TASK", "r²SCAN"]}, "in_HSE06": {"both_charges_can_be_the_lowest": true, "mass_weighted_distortion_angstrom_root_u": 3.4, "from the edges of GaAs, eV": {"over_valence": 0.74, "under_conduction": 0.5}, "from the edges of Al₀.₂₅Ga₀.₇₅As, eV": {"over_valence": 0.88, "under_conduction": 0.69}, "at the fixed atoms of charge −2": {"vertical_level_eV": 1.01, "relaxation_energy_eV": 0.27}, "at the fixed atoms of charge −3": {"vertical_level_eV": 0.58, "relaxation_energy_eV": 0.17}, "eV in a cell of twice the area": 0.63}}], "U = E(q+1) + E(q−1) − 2E(q), in eV, by q": {"0": {"HSE06": -0.76, "HISS": -0.53, "TASK": -0.21, "r²SCAN": -0.41}, "−1": {"HSE06": 0.37, "HISS": 0.37, "TASK": 0.38, "r²SCAN": 0.36}, "−2": {"HSE06": 0.35, "HISS": 0.37, "TASK": 0.39, "r²SCAN": 0.35}}, "charge_states": [{"charge": "+1", "formation_energy_eV": {"HSE06": 3.48, "HISS": 3.91, "r²SCAN": 3.73}, "in_HSE06": {"net_spin_moment_mu_B": 0, "atoms": [{"atom": "As151", "bonds_angstrom": {"As145": 2.468, "As129": 2.482, "As135": 2.483}, "bond_angles_degrees": [103.6, 103.6, 104.4], "iao_charge": 0.12, "iao_charge_in_the_clean_stack": -0.14}, {"atom": "As145", "bonds_angstrom": {"Ga142": 2.465, "As151": 2.468, "Ga157": 2.485, "Al154": 2.487}, "bond_angles_degrees": [104.0, 105.7, 107.6, 111.2, 111.9, 115.9], "iao_charge": -0.06, "iao_charge_in_the_clean_stack": -0.14}, {"atom": "As129", "bonds_angstrom": {"Ga125": 2.477, "As151": 2.482, "Ga141": 2.491, "Al121": 2.491}, "bond_angles_degrees": [106.4, 106.5, 107.0, 110.1, 110.9, 115.5], "iao_charge": -0.06, "iao_charge_in_the_clean_stack": -0.14}, {"atom": "As135", "bonds_angstrom": {"Al122": 2.477, "As151": 2.483, "Ga144": 2.49, "Ga127": 2.493}, "bond_angles_degrees": [105.7, 107.0, 107.6, 109.9, 111.3, 114.9], "iao_charge": -0.06, "iao_charge_in_the_clean_stack": -0.14}, {"atom": "Ga143", "bonds_angstrom": {"As148": 2.509, "As136": 2.528, "As131": 2.644}, "bond_angles_degrees": [93.8, 95.2, 103.9], "iao_charge": -0.05, "iao_charge_in_the_clean_stack": 0.09}, {"atom": "Al153", "bonds_angstrom": {"As168": 2.469, "As146": 2.485, "As161": 2.578}, "bond_angles_degrees": [97.4, 98.8, 107.0], "iao_charge": 0.21, "iao_charge_in_the_clean_stack": 0.31}, {"atom": "Ga159", "bonds_angstrom": {"As163": 2.397, "As167": 2.401, "As147": 2.403}, "bond_angles_degrees": [114.8, 117.8, 118.3], "iao_charge": 0.21, "iao_charge_in_the_clean_stack": 0.09}], "distances_across_the_defect_angstrom": {"As151–As145": 2.47, "As151–As129": 2.48, "As151–As135": 2.48, "As145–As135": 3.89, "As129–As135": 3.9, "As145–As129": 3.91}, "new_bonds_angstrom": {"As129–As151": 2.48, "As135–As151": 2.48, "As145–As151": 2.47}, "broken_bonds_angstrom": {"Ga143–As151": 3.61, "As151–Al153": 3.66, "As151–Ga159": 4.26}, "largest_move_of_a_host_atom_angstrom": {"within 5 Å": 2.32, "beyond": 0.19}, "localised_orbitals": [{"eV": 1.2, "spin": "both", "filling": 0.0, "share_on_the_near_atoms": 0.51, "largest_shares": {"Ga159": 0.15, "As151": 0.07, "Ga143": 0.06, "Al153": 0.06}}], "included_correction_for_periodic_images_eV": 0.03, "near_atoms_angstrom": {"As151": [-0.05, -0.08, 0.11], "As135": [-1.31, 1.43, -1.41], "As129": [1.45, -1.33, -1.42], "As145": [1.45, 1.45, 1.33], "Ga143": [-2.43, -2.78, 0.48], "Al153": [-0.39, -2.83, 2.51], "Ga127": [-2.79, -0.05, -2.76], "Ga157": [2.76, -0.05, 2.82], "Al154": [-0.03, 2.84, 2.77], "Al121": [0.0, -2.82, -2.8], "Ga144": [-2.77, 2.85, 0.02], "Ga141": [2.83, -2.82, 0.02], "Al122": [0.1, 2.86, -2.86], "Ga125": [2.91, 0.06, -2.85], "Ga142": [2.92, 2.86, -0.06], "Ga159": [-3.1, 0.19, 3.08], "As131": [-4.02, -1.49, -1.19], "As161": [1.19, -1.49, 4.05], "As136": [-1.39, -4.2, -1.34], "As146": [1.35, -4.21, 1.4], "As119": [-1.38, -1.41, -4.23], "As167": [-1.4, 1.43, 4.25], "As147": [-4.26, 1.44, 1.38], "As148": [-4.23, -4.25, 1.43], "As168": [-1.46, -4.25, 4.21], "As163": [-4.32, -1.48, 4.28]}}, "change of HSE06's formation energy in a cell of twice the area, eV": 0.17, "higher_forms_without_the_electronic_search": {"r²SCAN": [{"eV_higher": 0.11, "net_spin_moment_mu_B": 0, "new_bonds_angstrom": {"As129–As151": 2.49, "As135–As151": 2.5, "As145–As151": 2.48}, "broken_bonds_angstrom": {"Ga143–As151": 3.64, "As151–Al153": 4.11, "As151–Ga159": 3.69}}, {"eV_higher": 0.18, "net_spin_moment_mu_B": 0, "new_bonds_angstrom": {"As129–As151": 2.49, "As135–As151": 2.5, "As145–As151": 2.49}, "broken_bonds_angstrom": {"Ga143–As151": 4.18, "As151–Al153": 3.7, "As151–Ga159": 3.64}}, {"eV_higher": 0.25, "net_spin_moment_mu_B": 0, "new_bonds_angstrom": {"Al122–Ga144": 2.84, "As129–As135": 2.48, "As135–As145": 2.49, "As135–As151": 2.48}, "broken_bonds_angstrom": {"Al122–As135": 3.74, "Ga127–As135": 4.3, "As135–Ga144": 3.65}}, {"eV_higher": 0.33, "net_spin_moment_mu_B": 0, "new_bonds_angstrom": {"Ga125–Ga141": 2.83, "As129–As135": 2.48, "As129–As145": 2.5, "As129–As151": 2.48}, "broken_bonds_angstrom": {"Al121–As129": 4.26, "Ga125–As129": 3.71, "As129–Ga141": 3.68}}, {"eV_higher": 0.46, "net_spin_moment_mu_B": 0}]}}, {"charge": "0", "formation_energy_eV": {"HSE06": 4.26, "HISS": 4.67, "r²SCAN": 4.0}, "in_HSE06": {"net_spin_moment_mu_B": 3, "atoms": [{"atom": "As151", "bonds_angstrom": {"Ga159": 2.458, "Al153": 2.458, "Ga143": 2.46}, "bond_angles_degrees": [108.2, 108.5, 108.9], "iao_charge": -0.1, "iao_charge_in_the_clean_stack": -0.14}, {"atom": "As145", "bonds_angstrom": {"Ga157": 2.458, "Al154": 2.459, "Ga142": 2.459}, "bond_angles_degrees": [107.2, 107.4, 107.9], "iao_charge": -0.11, "iao_charge_in_the_clean_stack": -0.14}, {"atom": "As129", "bonds_angstrom": {"Ga125": 2.454, "Ga141": 2.455, "Al121": 2.458}, "bond_angles_degrees": [106.8, 107.1, 107.3], "iao_charge": -0.13, "iao_charge_in_the_clean_stack": -0.14}, {"atom": "As135", "bonds_angstrom": {"Ga144": 2.456, "Ga127": 2.456, "Al122": 2.456}, "bond_angles_degrees": [106.9, 107.2, 107.4], "iao_charge": -0.13, "iao_charge_in_the_clean_stack": -0.14}], "distances_across_the_defect_angstrom": {"As145–As129": 3.79, "As145–As135": 3.8, "As129–As135": 3.81, "As151–As135": 3.84, "As151–As129": 3.84, "As151–As145": 3.85}, "largest_move_of_a_host_atom_angstrom": {"within 5 Å": 0.13, "beyond": 0.04}, "hirshfeld_spins": {"As151": 0.5, "As145": 0.46, "As135": 0.42, "As129": 0.42}, "hyperfine_couplings_MHz": [{"atom": "As145", "isotope": "As-75", "isotropic": 141.8, "principal_values": [90.7, 92.1, 242.8]}, {"atom": "As151", "isotope": "As-75", "isotropic": 128.9, "principal_values": [73.1, 74.3, 239.2]}, {"atom": "As129", "isotope": "As-75", "isotropic": 135.3, "principal_values": [88.5, 89.9, 227.4]}, {"atom": "As135", "isotope": "As-75", "isotropic": 134.0, "principal_values": [86.9, 88.2, 226.8]}], "localised_orbitals": [{"eV": 0.26, "spin": "down", "filling": 0.0, "share_on_the_near_atoms": 0.67, "largest_shares": {"As145": 0.28, "As151": 0.2}}, {"eV": 0.4, "spin": "down", "filling": 0.0, "share_on_the_near_atoms": 0.68, "largest_shares": {"As151": 0.21, "As129": 0.11, "As145": 0.1, "As135": 0.1}}, {"eV": 0.49, "spin": "down", "filling": 0.0, "share_on_the_near_atoms": 0.68, "largest_shares": {"As135": 0.25, "As129": 0.24, "As132": 0.05, "As134": 0.05}}], "included_correction_for_periodic_images_eV": 0.0, "near_atoms_angstrom": {"As129": [1.35, -1.34, -1.33], "As135": [-1.35, 1.35, -1.33], "As145": [1.35, 1.34, 1.35], "As151": [-1.38, -1.37, 1.38], "Ga127": [-2.8, 0.01, -2.79], "Ga125": [2.8, -0.01, -2.79], "Al154": [-0.01, 2.8, 2.79], "Al121": [0.01, -2.79, -2.8], "Al122": [-0.01, 2.8, -2.8], "Ga142": [2.8, 2.8, 0.0], "Ga157": [2.8, -0.01, 2.8], "Al153": [0.02, -2.81, 2.8], "Ga141": [2.81, -2.8, 0.0], "Ga144": [-2.81, 2.81, 0.0], "Ga143": [-2.81, -2.81, 0.0], "Ga159": [-2.81, 0.02, 2.81], "As119": [-1.42, -1.41, -4.24]}}, "change of HSE06's formation energy in a cell of twice the area, eV": 0.0, "higher_forms_without_the_electronic_search": {"HSE06": [{"eV_higher": 0.04, "net_spin_moment_mu_B": 1, "new_bonds_angstrom": {"As129–As151": 2.49, "As135–As151": 2.49, "Ga143–Al153": 2.85, "As145–As151": 2.47}, "broken_bonds_angstrom": {"Ga143–As151": 3.63, "As151–Al153": 3.51, "As151–Ga159": 3.76}}], "r²SCAN": [{"eV_higher": 0.29, "net_spin_moment_mu_B": 1, "new_bonds_angstrom": {"As129–As151": 2.5, "As135–As151": 2.5, "As145–As151": 2.49}, "broken_bonds_angstrom": {"Ga143–As151": 3.62, "As151–Al153": 3.51, "As151–Ga159": 3.77}}, {"eV_higher": 0.45, "net_spin_moment_mu_B": 1, "new_bonds_angstrom": {"Al121–Ga141": 2.78, "As129–As135": 2.48, "As129–As145": 2.49, "As129–As151": 2.5}, "broken_bonds_angstrom": {"Al121–As129": 3.68, "Ga125–As129": 3.8, "As129–Ga141": 3.63}}]}}, {"charge": "−1", "formation_energy_eV": {"HSE06": 4.28, "HISS": 4.9, "r²SCAN": 3.85}, "in_HSE06": {"net_spin_moment_mu_B": 2, "atoms": [{"atom": "As151", "bonds_angstrom": {"Ga143": 2.425, "Ga159": 2.449, "Al153": 2.45}, "bond_angles_degrees": [101.3, 101.6, 102.1], "iao_charge": -0.24, "iao_charge_in_the_clean_stack": -0.14}, {"atom": "As145", "bonds_angstrom": {"Ga142": 2.425, "Ga157": 2.451, "Al154": 2.452}, "bond_angles_degrees": [101.4, 101.8, 102.2], "iao_charge": -0.23, "iao_charge_in_the_clean_stack": -0.14}, {"atom": "As129", "bonds_angstrom": {"Ga125": 2.45, "Al121": 2.455, "Ga141": 2.457}, "bond_angles_degrees": [109.0, 109.3, 109.9], "iao_charge": -0.08, "iao_charge_in_the_clean_stack": -0.14}, {"atom": "As135", "bonds_angstrom": {"Ga127": 2.45, "Al122": 2.454, "Ga144": 2.457}, "bond_angles_degrees": [109.0, 109.5, 110.0], "iao_charge": -0.07, "iao_charge_in_the_clean_stack": -0.14}], "distances_across_the_defect_angstrom": {"As151–As145": 3.55, "As145–As129": 3.69, "As151–As135": 3.7, "As151–As129": 3.7, "As145–As135": 3.7, "As129–As135": 3.96}, "largest_move_of_a_host_atom_angstrom": {"within 5 Å": 0.32, "beyond": 0.06}, "hirshfeld_spins": {"As135": 0.5, "As129": 0.5, "As145": 0.12, "As151": 0.11}, "hyperfine_couplings_MHz": [{"atom": "As129", "isotope": "As-75", "isotropic": 187.4, "principal_values": [99.3, 105.0, 357.7]}, {"atom": "As135", "isotope": "As-75", "isotropic": 185.9, "principal_values": [97.4, 103.2, 357.1]}, {"atom": "As145", "isotope": "As-75", "isotropic": 108.1, "principal_values": [91.3, 93.3, 139.6]}, {"atom": "As151", "isotope": "As-75", "isotropic": 98.1, "principal_values": [82.8, 84.9, 126.4]}], "localised_orbitals": [{"eV": -0.23, "spin": "up", "filling": 1.0, "share_on_the_near_atoms": 0.4, "largest_shares": {"As151": 0.17, "As145": 0.07, "As163": 0.03, "Ga143": 0.03}}, {"eV": -0.17, "spin": "up", "filling": 1.0, "share_on_the_near_atoms": 0.34, "largest_shares": {"As145": 0.1, "As135": 0.05, "As129": 0.04, "As151": 0.04}}, {"eV": -0.1, "spin": "down", "filling": 1.0, "share_on_the_near_atoms": 0.51, "largest_shares": {"As151": 0.17, "As145": 0.16, "Ga143": 0.03, "Ga142": 0.03}}, {"eV": 0.53, "spin": "down", "filling": 0.0, "share_on_the_near_atoms": 0.67, "largest_shares": {"As129": 0.17, "As135": 0.17, "As145": 0.08, "As151": 0.07}}, {"eV": 0.83, "spin": "down", "filling": 0.0, "share_on_the_near_atoms": 0.7, "largest_shares": {"As135": 0.26, "As129": 0.25, "As132": 0.05, "As134": 0.04}}], "included_correction_for_periodic_images_eV": 0.03, "near_atoms_angstrom": {"As151": [-1.26, -1.25, 1.2], "As145": [1.26, 1.25, 1.2], "As129": [1.4, -1.4, -1.37], "As135": [-1.4, 1.4, -1.37], "Al153": [-0.07, -2.75, 2.73], "Al154": [0.06, 2.75, 2.73], "Ga157": [2.75, 0.07, 2.75], "Ga159": [-2.75, -0.07, 2.75], "Ga143": [-2.78, -2.78, 0.1], "Ga142": [2.78, 2.79, 0.1], "Al121": [-0.02, -2.81, -2.78], "Ga125": [2.83, 0.02, -2.77], "Ga127": [-2.83, -0.01, -2.77], "Al122": [0.01, 2.82, -2.78], "Ga141": [2.82, -2.82, 0.04], "Ga144": [-2.83, 2.82, 0.04], "As119": [-1.42, -1.41, -4.23]}}, "change of HSE06's formation energy in a cell of twice the area, eV": 0.12, "higher_forms_without_the_electronic_search": {"HSE06": [{"eV_higher": 0.2, "net_spin_moment_mu_B": 0}], "r²SCAN": [{"eV_higher": 0.09, "net_spin_moment_mu_B": 0}, {"eV_higher": 0.93, "net_spin_moment_mu_B": 0, "new_bonds_angstrom": {"As129–As151": 2.51, "As135–As151": 2.51, "Ga143–Al153": 2.73, "As145–As151": 2.5, "Al153–Ga159": 2.72}, "broken_bonds_angstrom": {"Ga143–As151": 3.57, "As151–Al153": 3.29, "As151–Ga159": 3.65}}, {"eV_higher": 1.11, "net_spin_moment_mu_B": 0, "new_bonds_angstrom": {"Al122–Ga127": 2.76, "Al122–Ga144": 2.67, "As129–As135": 2.48, "As135–As145": 2.5, "As135–As151": 2.49}, "broken_bonds_angstrom": {"Al122–As135": 3.42, "Ga127–As135": 3.65, "As135–Ga144": 3.7}}]}}, {"charge": "−2", "formation_energy_eV": {"HSE06": 4.68, "HISS": 5.5, "r²SCAN": 4.06}, "in_HSE06": {"net_spin_moment_mu_B": 1, "atoms": [{"atom": "As151", "bonds_angstrom": {"Al153": 2.423, "Ga143": 2.43, "Ga159": 2.434}, "bond_angles_degrees": [100.9, 102.0, 102.2], "iao_charge": -0.24, "iao_charge_in_the_clean_stack": -0.14}, {"atom": "As145", "bonds_angstrom": {"Ga157": 2.425, "Ga142": 2.433, "Al154": 2.437}, "bond_angles_degrees": [100.3, 101.8, 102.0], "iao_charge": -0.24, "iao_charge_in_the_clean_stack": -0.14}, {"atom": "As129", "bonds_angstrom": {"Ga125": 2.443, "Al121": 2.447, "Ga141": 2.462}, "bond_angles_degrees": [109.7, 110.3, 110.5], "iao_charge": -0.07, "iao_charge_in_the_clean_stack": -0.14}, {"atom": "As135", "bonds_angstrom": {"Ga127": 2.417, "Al122": 2.417, "Ga144": 2.447}, "bond_angles_degrees": [102.3, 102.8, 104.8], "iao_charge": -0.23, "iao_charge_in_the_clean_stack": -0.14}], "distances_across_the_defect_angstrom": {"As151–As145": 3.5, "As145–As135": 3.58, "As151–As135": 3.6, "As145–As129": 3.72, "As151–As129": 3.73, "As129–As135": 3.77}, "largest_move_of_a_host_atom_angstrom": {"within 5 Å": 0.32, "beyond": 0.06}, "hirshfeld_spins": {"As129": 0.49, "As135": 0.08}, "hyperfine_couplings_MHz": [{"atom": "As129", "isotope": "As-75", "isotropic": 356.1, "principal_values": [180.2, 182.5, 705.5]}, {"atom": "As135", "isotope": "As-75", "isotropic": 138.2, "principal_values": [108.8, 110.4, 195.4]}, {"atom": "As134", "isotope": "As-75", "isotropic": 21.8, "principal_values": [-3.5, -2.5, 71.5]}, {"atom": "As117", "isotope": "As-75", "isotropic": 24.0, "principal_values": [9.6, 10.1, 52.2]}], "localised_orbitals": [{"eV": 0.07, "spin": "down", "filling": 1.0, "share_on_the_near_atoms": 0.57, "largest_shares": {"As145": 0.18, "As151": 0.18, "Ga142": 0.04, "Ga143": 0.04}}, {"eV": 0.08, "spin": "up", "filling": 1.0, "share_on_the_near_atoms": 0.39, "largest_shares": {"As145": 0.1, "As129": 0.09, "As151": 0.04, "As135": 0.03}}, {"eV": 0.23, "spin": "up", "filling": 1.0, "share_on_the_near_atoms": 0.51, "largest_shares": {"As135": 0.23, "As151": 0.06, "As132": 0.04, "As115": 0.04}}, {"eV": 0.27, "spin": "down", "filling": 1.0, "share_on_the_near_atoms": 0.58, "largest_shares": {"As135": 0.21, "As151": 0.1, "As145": 0.07, "Al122": 0.04}}, {"eV": 0.98, "spin": "down", "filling": 0.0, "share_on_the_near_atoms": 0.69, "largest_shares": {"As129": 0.41, "As135": 0.07}}], "included_correction_for_periodic_images_eV": 0.13, "near_atoms_angstrom": {"As145": [1.26, 1.21, 1.24], "As151": [-1.21, -1.27, 1.25], "As135": [-1.26, 1.27, -1.31], "As129": [1.41, -1.41, -1.4], "Al154": [0.09, 2.74, 2.73], "Ga159": [-2.73, -0.09, 2.74], "Ga144": [-2.75, 2.75, -0.06], "Ga142": [2.75, 2.76, 0.11], "Ga143": [-2.76, -2.76, 0.11], "Ga157": [2.77, 0.08, 2.77], "Al153": [-0.08, -2.78, 2.76], "Ga127": [-2.79, 0.09, -2.75], "Al122": [-0.09, 2.8, -2.77], "Ga125": [2.82, 0.03, -2.78], "Al121": [-0.03, -2.81, -2.8], "Ga141": [2.82, -2.81, 0.05], "As119": [-1.44, -1.39, -4.23]}}, "change of HSE06's formation energy in a cell of twice the area, eV": 0.1}, {"charge": "−3", "formation_energy_eV": {"HSE06": 5.42, "HISS": 6.48, "r²SCAN": 4.63}, "in_HSE06": {"net_spin_moment_mu_B": 0, "atoms": [{"atom": "As151", "bonds_angstrom": {"Ga159": 2.421, "Al153": 2.422, "Ga143": 2.436}, "bond_angles_degrees": [101.3, 101.4, 103.4], "iao_charge": -0.22, "iao_charge_in_the_clean_stack": -0.14}, {"atom": "As145", "bonds_angstrom": {"Ga157": 2.421, "Al154": 2.421, "Ga142": 2.436}, "bond_angles_degrees": [101.3, 101.4, 103.4], "iao_charge": -0.23, "iao_charge_in_the_clean_stack": -0.14}, {"atom": "As129", "bonds_angstrom": {"Al121": 2.415, "Ga125": 2.417, "Ga141": 2.418}, "bond_angles_degrees": [102.5, 103.2, 103.3], "iao_charge": -0.24, "iao_charge_in_the_clean_stack": -0.14}, {"atom": "As135", "bonds_angstrom": {"Al122": 2.415, "Ga127": 2.417, "Ga144": 2.418}, "bond_angles_degrees": [102.5, 103.2, 103.3], "iao_charge": -0.24, "iao_charge_in_the_clean_stack": -0.14}], "distances_across_the_defect_angstrom": {"As151–As145": 3.49, "As151–As129": 3.55, "As145–As135": 3.55, "As151–As135": 3.57, "As145–As129": 3.57, "As129–As135": 3.63}, "largest_move_of_a_host_atom_angstrom": {"within 5 Å": 0.31, "beyond": 0.07}, "localised_orbitals": [{"eV": 0.3, "spin": "both", "filling": 1.0, "share_on_the_near_atoms": 0.61, "largest_shares": {"As151": 0.2, "As145": 0.19, "Ga142": 0.04, "Ga143": 0.04}}, {"eV": 0.47, "spin": "both", "filling": 1.0, "share_on_the_near_atoms": 0.6, "largest_shares": {"As145": 0.11, "As129": 0.1, "As135": 0.1, "As151": 0.1}}, {"eV": 0.63, "spin": "both", "filling": 1.0, "share_on_the_near_atoms": 0.6, "largest_shares": {"As129": 0.19, "As135": 0.19, "As132": 0.05, "As134": 0.05}}], "included_correction_for_periodic_images_eV": 0.29, "near_atoms_angstrom": {"As151": [-1.23, -1.24, 1.26], "As145": [1.23, 1.24, 1.26], "As129": [1.27, -1.29, -1.26], "As135": [-1.27, 1.29, -1.26], "Ga142": [2.74, 2.75, 0.09], "Ga143": [-2.74, -2.75, 0.09], "Ga125": [2.77, -0.09, -2.73], "Ga127": [-2.77, 0.09, -2.73], "Ga159": [-2.76, -0.08, 2.74], "Ga157": [2.76, 0.08, 2.74], "Al153": [-0.07, -2.77, 2.74], "Al154": [0.07, 2.77, 2.74], "Al122": [-0.09, 2.78, -2.75], "Al121": [0.09, -2.78, -2.75], "Ga141": [2.77, -2.78, -0.08], "Ga144": [-2.77, 2.78, -0.08], "As119": [-1.41, -1.41, -4.19]}}, "change of HSE06's formation energy in a cell of twice the area, eV": -0.02}], "charges_tried_and_not_held": {"r²SCAN": {"+3": "a hole lay in the stack's own filled states, wholly or in part", "+2": "a hole lay in the stack's own filled states, wholly or in part"}}, "agreement_of_the_functionals": {"formation_energies_of_one_sign": "5 of 5"}, "run_times": ["r²SCAN relaxation in our DFT code (192 atoms): 116 s on 16 vCPUs (AMD EPYC).", "search of the defect's forms with the learned potential PET-MAD, 2 runs (191 atoms): 130 to 189 s each on 16 vCPUs (AMD EPYC, Intel Xeon).", "r²SCAN single point with a search for lower states in our DFT code (192 atoms): 127 s on 32 vCPUs (AMD EPYC).", "r²SCAN rough single points on the proposed forms in our DFT code, 8 runs (191 atoms): 279 to 336 s each on 16 vCPUs (AMD EPYC 9755, Intel Xeon 6975P-C).", "r²SCAN relaxation in our DFT code, 50 runs (191 atoms): 12 to 28 s each on one H100.", "relaxations with a learned potential, and not DFT, 10 runs (191 atoms): 5 to 8 s each on one shared H100.", "r²SCAN single point with a search for lower states in our DFT code, 6 runs (191 atoms): 15 to 42 s each on one H100.", "HSE06 relaxation in our DFT code (192 atoms): 215 s on 32 vCPUs (AMD EPYC).", "HSE06 single point with a search for lower states in our DFT code, 12 runs (191 to 192 atoms): 53 to 271 s each on one H100.", "HSE06 relaxation in our DFT code, 12 runs (191 to 383 atoms): 19 to 129 s each on one H100.", "HISS single point with a search for lower states in our DFT code, 6 runs (191 to 192 atoms): 66 to 187 s each on one H100.", "TASK single point with a search for lower states in our DFT code, 5 runs (191 atoms): 15 to 40 s each on one H100.", "TASK single point with a search for lower states in our DFT code (192 atoms): 129 s on 32 vCPUs (AMD EPYC).", "HSE06 relaxation in our DFT code (384 atoms): 46 s on one H200."]}